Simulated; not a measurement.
{"material": "Pd₅In₃ on InAlP₂(001)", "family": "metallic compounds on III–V and II–VI semiconductors", "design": {"semiconductor": "InAlP2", "face": "(001)", "contact": "Pd5In3"}, "name": "Pd₅In₃ on InAlP₂(001)", "semiconductor": "InAlP2", "semiconductor_face": "(001)", "contact": "Pd5In3", "contact_structure": "relaxed from COD 1539292", "contact_space_group": "Pbam", "spin": "none, so any magnetic order is left out", "terminating_element": null, "segregated_element": null, "method": "Periodic cells of alternating semiconductor and contact, each with two interfaces and its own orientation of the contact, which takes the strain. The learned potential PET-MAD chose each cell's endings and arrangement. Our DFT code then relaxed all but the semiconductor's middle in r²SCAN (PAW, 480 eV). A barrier joins r²SCAN's Fermi level to the bulk's HSE06 band edges through the electrostatic potential in that middle, with spin–orbit coupling in the valence edge. It and the interface energy are means of the cell's two interfaces. The interface energy is against the bulk semiconductor and the strained contact, whose strain energy is the learned potential's, at the chemical potentials given, which are in the middle of any range that is left free, and against the pure element for any added atoms. That with no reservoir has each cell at the potentials that favour it least, of those that the two crystals allow with the difference between the two mixed elements held as given. A relaxation has settled once its forces are under 0.12 eV/Å and the next step promises under 0.03 eV, or once they are under 0.35 eV/Å and two steps have gained under 0.03 eV.", "check_against_measurements": {"summary": "This method failed its comparison with measurements on such contacts. Against 47 published barriers of cleanly laid contacts on III–V crystals, nearly all pure metals and two on an antimony-covered face, it was 0.30 eV off (root mean square), and 0.19 eV too low on average. The difference between two contacts on one crystal was 0.22 eV off, which is worse than the 0.17 eV of predicting none, though the difference between two semiconductors under one metal did beat that. These compounds, the ordered alloys and interface energies are unchecked. So these values are this method's, and aren't known to be a real contact's.", "properties": {}}, "notes": ["every interface is clean and at 0 K; the search lets the outer 3 to 4 Å of each crystal mix, which for a reactive metal can take up most or all of the contact, as that may be only 11 Å thick", "the search is short and can miss the lowest arrangement, and the barriers have no image lowering or band bending", "the k-mesh is shifted to leave out the zone's centre, so states at a band's very edge aren't sampled; a negative barrier means that the Fermi level lies in the band, and its size is rough", "VASP supplied the band edges' small steps from the k-mesh to the true extrema, and the spin–orbit shift", "the two mixed elements' chemical potentials differ as the energies of formation of InP and AlP do, or as nearly as the contact allows", "InAlP₂ is an ordered crystal, which stands for the alloy with equal parts"], "caution": "Some of these results are doubtful; see the notes after them.", "electron_barrier_eV": 1.24, "hole_barrier_eV": 1.0, "hse06_band_gap_eV": 2.23, "interface_energy_J_per_m2": 0.83, "interface_energy_with_no_reservoir_J_per_m2": 0.92, "values_are": "means over the cells", "cells_without_a_result": 0, "barrier_standard_error_eV": 0.1, "barrier_standard_error_is": "from the 0.14 eV by which such a contact's cells usually scatter", "chemical_potentials_against_the_elements_eV": {"In": -0.36, "Al": -1.1, "P": -0.36, "Pd": -0.72}, "cells": [{"contact_face": "(010)", "contact_strains_percent": [0.3, 0.2], "area_angstrom2": 96.6, "formula": "Al24In70P51Pd65", "electron_barrier_eV": 1.24, "hole_barrier_eV": 0.99, "interface_energy_J_per_m2": 0.92, "rough_electron_barriers_at_the_semiconductors_upper_and_lower_faces_from_the_field_in_its_middle_eV": [1.34, 1.14], "k_mesh": [6, 2, 1], "largest_force_eV_per_angstrom": 0.046, "relaxation_settled": true, "thickest_mixed_layer_angstrom": 0.8, "contact_atoms": 105, "contact_atoms_over_3.6_angstrom_from_the_semiconductors": 79, "structure_from_the_learned_potential": {"lattice_angstrom": [[4.012, 4.012, 0.0], [-12.035, 12.035, 0.0], [-0.474, -2.913, 44.024]], "species": ["Pd", "Pd", "Pd", "Pd", "In", "In", "In", "In", "Pd", "Pd", "Pd", "Pd", "Pd", "Pd", "Pd", "Pd", "In", "In", "In", "In", "Pd", "Pd", "Pd", "Pd", "P", "P", "P", "Pd", "In", "In", "In", "In", "In", "In", "P", "P", "P", "P", "P", "P", "Al", "Al", "Al", "Al", "Al", "Al", "P", "P", "P", "P", "P", "P", "In", "In", "In", "In", "In", "In", "P", "P", "P", "P", "P", "P", "Al", "Al", "Al", "Al", "Al", "Al", "P", "P", "P", "P", "P", "P", "In", "In", "In", "In", "In", "In", "P", "P", "P", "P", "P", "P", "Al", "Al", "Al", "Al", "Al", "Al", "P", "P", "P", "P", "P", "P", "In", "In", "In", "In", "In", "In", "P", "P", "P", "P", "P", "P", "Al", "Al", "Al", "Al", "Al", "Al", "P", "P", "P", "P", "P", "P", "In", "In", "In", "In", "In", "In", "In", "In", "In", "Pd", "In", "Pd", "Pd", "Pd", "Pd", "Pd", "In", "In", "In", "Pd", "Pd", "In", "Pd", "Pd", "Pd", "Pd", "In", "In", "In", "In", "Pd", "Pd", "Pd", "Pd", "Pd", "Pd", "Pd", "Pd", "In", "In", "In", "In", "Pd", "Pd", "Pd", "Pd", "In", "In", "In", "In", "Pd", "Pd", "Pd", "Pd", "Pd", "Pd", "Pd", "Pd", "In", "In", "In", "In", "Pd", "Pd", "Pd", "Pd", "Pd", "Pd", "Pd", "Pd", "In", "In", "In", "In", "Pd", "Pd", "Pd", "Pd", "In", "In", "In", "In", "Pd", "Pd", "Pd", "Pd"], "cartesian_positions_angstrom": [[0.523, 5.889, -15.342], [-8.44, 14.852, -15.315], [-5.506, 11.802, -15.257], [-2.504, 8.848, -15.199], [-7.406, 9.884, -14.904], [-10.42, 12.96, -14.926], [-4.441, 6.905, -14.86], [-1.405, 3.948, -14.887], [-3.923, 4.406, -13.804], [-0.843, 1.476, -13.758], [-9.986, 10.206, -13.768], [1.134, 3.554, -13.73], [-1.898, 6.338, -13.558], [-7.045, 7.315, -13.493], [-8.114, 12.354, -13.504], [-4.971, 9.246, -13.435], [0.604, 6.025, -12.628], [-8.302, 15.09, -12.574], [-5.562, 11.815, -12.48], [-2.45, 8.778, -12.466], [-7.599, 9.849, -12.173], [-4.307, 6.696, -12.081], [-10.451, 13.417, -12.088], [-1.503, 3.858, -11.914], [-9.504, 11.325, -11.725], [-5.982, 8.244, -11.506], [0.762, 3.584, -11.408], [-0.323, 8.03, -10.968], [-2.13, 5.978, -10.311], [-2.076, 2.089, -9.924], [-5.889, 13.534, -9.846], [-6.061, 10.409, -9.808], [-5.885, 6.044, -9.787], [-10.08, 13.984, -9.583], [-0.131, 6.052, -8.42], [-3.97, 10.057, -8.35], [-7.946, 14.036, -8.289], [-3.858, 6.049, -8.3], [-8.003, 10.039, -8.205], [-0.141, 1.958, -8.215], [0.002, 8.021, -7.052], [-0.069, 4.065, -7.039], [-3.949, 8.046, -7.019], [-7.948, 8.02, -6.973], [-8.033, 12.041, -6.95], [-8.063, 16.024, -6.941], [-5.988, 12.034, -5.701], [-10.048, 12.04, -5.681], [-1.971, 8.039, -5.699], [-5.951, 8.021, -5.694], [1.944, 4.0, -5.709], [-2.033, 4.009, -5.7], [-6.018, 10.03, -4.14], [-6.018, 14.041, -4.14], [-2.006, 6.018, -4.14], [-2.006, 10.03, -4.14], [-10.03, 14.041, -4.14], [2.006, 6.018, -4.14], [-4.012, 10.03, -2.588], [-8.024, 10.03, -2.588], [0.0, 6.018, -2.588], [-4.012, 6.018, -2.588], [-8.024, 14.041, -2.588], [0.0, 2.006, -2.588], [-4.012, 12.035, -1.294], [-8.024, 12.035, -1.294], [0.0, 8.024, -1.294], [-4.012, 8.024, -1.294], [0.0, 0.0, -1.294], [0.0, 4.012, -1.294], [-6.018, 12.035, 0.0], [-10.03, 12.035, 0.0], [-2.006, 8.024, 0.0], [-6.018, 8.024, 0.0], [2.006, 4.012, 0.0], [-2.006, 4.012, 0.0], [-6.018, 10.03, 1.552], [-6.018, 14.041, 1.552], [-2.006, 6.018, 1.552], [-2.006, 10.03, 1.552], [-10.03, 14.041, 1.552], [2.006, 6.018, 1.552], [-4.012, 10.03, 3.104], [-8.024, 10.03, 3.104], [0.0, 6.018, 3.104], [-4.012, 6.018, 3.104], [-8.024, 14.041, 3.104], [0.0, 2.006, 3.104], [-4.012, 12.035, 4.398], [-8.024, 12.035, 4.398], [0.0, 8.024, 4.398], [-4.012, 8.024, 4.398], [0.0, 0.0, 4.398], [0.0, 4.012, 4.398], [-6.019, 12.034, 5.682], [-10.026, 12.03, 5.694], [-2.002, 8.008, 5.689], [-6.02, 8.009, 5.694], [2.003, 4.023, 5.69], [-2.007, 4.004, 5.697], [-10.021, 14.051, 7.237], [-6.006, 10.031, 7.232], [-6.04, 14.029, 7.247], [-2.019, 10.007, 7.25], [-1.978, 6.009, 7.262], [1.963, 6.021, 7.274], [-0.002, 2.009, 8.759], [-4.006, 6.011, 8.772], [-8.02, 10.006, 8.77], [-8.029, 14.063, 8.821], [-4.026, 9.992, 8.815], [-0.017, 6.007, 8.885], [-8.088, 12.007, 10.048], [-7.946, 8.012, 10.073], [0.001, 0.064, 10.111], [-4.051, 7.963, 10.119], [0.02, 3.935, 10.147], [-4.022, 4.068, 10.135], [-6.016, 12.005, 11.242], [2.04, 4.015, 11.43], [-2.053, 8.092, 11.397], [-2.01, 3.952, 11.428], [-10.037, 12.125, 11.431], [-6.018, 7.852, 11.489], [-6.481, 13.972, 12.721], [-5.626, 10.04, 12.74], [-1.513, 6.039, 12.8], [1.372, 6.009, 13.018], [-9.704, 14.171, 13.164], [-2.372, 9.805, 13.308], [-0.273, 2.224, 14.822], [-3.517, 5.337, 14.793], [-6.725, 8.493, 14.963], [-7.688, 13.631, 15.03], [-9.567, 11.47, 15.045], [-4.441, 10.381, 15.068], [1.732, 4.315, 15.175], [-1.454, 7.448, 15.159], [-5.767, 6.155, 16.123], [-2.636, 3.086, 16.167], [-6.72, 11.327, 16.255], [-0.654, 5.099, 16.237], [-3.788, 8.096, 16.373], [-8.817, 9.231, 16.458], [-11.749, 12.18, 16.556], [-9.76, 14.172, 16.629], [-2.923, 5.847, 17.55], [-6.001, 9.016, 17.597], [-0.031, 2.914, 17.666], [-8.941, 11.895, 17.732], [-0.868, 7.978, 17.87], [-3.885, 10.998, 17.906], [2.081, 5.0, 18.004], [-6.927, 14.014, 18.068], [-0.41, 5.488, 19.064], [-3.377, 8.494, 19.073], [-6.381, 11.514, 19.102], [-9.378, 14.571, 19.262], [-2.422, 3.486, 19.196], [-5.395, 6.491, 19.096], [-8.384, 9.499, 19.273], [-11.386, 12.556, 19.331], [0.107, 3.026, 20.408], [-2.901, 6.008, 20.324], [-5.869, 8.991, 20.349], [-8.875, 12.024, 20.45], [2.044, 4.952, 20.769], [-0.962, 7.929, 20.656], [-3.953, 10.932, 20.682], [-6.944, 13.953, 20.811], [-2.688, 3.249, 21.958], [-5.663, 6.216, 21.895], [-8.645, 9.205, 21.992], [-11.702, 12.25, 22.015], [-0.677, 5.251, 21.943], [-3.648, 8.234, 21.947], [-6.644, 11.213, 21.957], [-9.695, 14.256, 22.037], [-0.391, 2.53, 23.199], [-3.379, 5.548, 23.182], [-6.338, 8.501, 23.188], [-9.387, 11.51, 23.208], [1.541, 4.454, 23.57], [-1.445, 7.464, 23.529], [-4.428, 10.44, 23.538], [-7.459, 13.439, 23.575], [1.053, 6.972, 24.709], [-1.92, 9.968, 24.673], [-4.935, 12.939, 24.718], [-7.98, 15.964, 24.716], [-0.957, 4.968, 24.791], [-3.927, 7.958, 24.828], [-6.942, 10.928, 24.791], [-9.983, 13.957, 24.84], [-0.467, 2.448, 25.943], [-3.454, 5.455, 25.956], [-6.438, 8.427, 25.955], [-9.461, 11.439, 25.948], [1.628, 4.525, 26.327], [-1.376, 7.565, 26.297], [-4.323, 10.504, 26.304], [-7.379, 13.53, 26.321], [-0.686, 5.273, 27.506], [-3.657, 8.22, 27.597], [-6.626, 11.216, 27.485], [-9.67, 14.262, 27.55], [-2.687, 3.248, 27.582], [-5.651, 6.212, 27.584], [-8.661, 9.221, 27.571], [-11.675, 12.277, 27.524]]}, "structure_relaxed_in_r2scan": {"lattice_angstrom": [[4.012, 4.012, 0.0], [-12.035, 12.035, 0.0], [-0.472, -2.901, 44.065]], "species": ["Pd", "Pd", "Pd", "Pd", "In", "In", "In", "In", "Pd", "Pd", "Pd", "Pd", "Pd", "Pd", "Pd", "Pd", "In", "In", "In", "In", "Pd", "Pd", "Pd", "Pd", "P", "P", "P", "Pd", "In", "In", "In", "In", "In", "In", "P", "P", "P", "P", "P", "P", "Al", "Al", "Al", "Al", "Al", "Al", "P", "P", "P", "P", "P", "P", "In", "In", "In", "In", "In", "In", "P", "P", "P", "P", "P", "P", "Al", "Al", "Al", "Al", "Al", "Al", "P", "P", "P", "P", "P", "P", "In", "In", "In", "In", "In", "In", "P", "P", "P", "P", "P", "P", "Al", "Al", "Al", "Al", "Al", "Al", "P", "P", "P", "P", "P", "P", "In", "In", "In", "In", "In", "In", "P", "P", "P", "P", "P", "P", "Al", "Al", "Al", "Al", "Al", "Al", "P", "P", "P", "P", "P", "P", "In", "In", "In", "In", "In", "In", "In", "In", "In", "Pd", "In", "Pd", "Pd", "Pd", "Pd", "Pd", "In", "In", "In", "Pd", "Pd", "In", "Pd", "Pd", "Pd", "Pd", "In", "In", "In", "In", "Pd", "Pd", "Pd", "Pd", "Pd", "Pd", "Pd", "Pd", "In", "In", "In", "In", "Pd", "Pd", "Pd", "Pd", "In", "In", "In", "In", "Pd", "Pd", "Pd", "Pd", "Pd", "Pd", "Pd", "Pd", "In", "In", "In", "In", "Pd", "Pd", "Pd", "Pd", "Pd", "Pd", "Pd", "Pd", "In", "In", "In", "In", "Pd", "Pd", "Pd", "Pd", "In", "In", "In", "In", "Pd", "Pd", "Pd", "Pd"], "cartesian_positions_angstrom": [[0.537, 5.898, -15.37], [-8.453, 14.862, -15.365], [-5.51, 11.781, -15.264], [-2.478, 8.85, -15.206], [-7.403, 9.88, -14.907], [-10.418, 12.979, -14.936], [-4.426, 6.91, -14.86], [-1.38, 3.964, -14.896], [-3.9, 4.409, -13.833], [-0.833, 1.501, -13.791], [-10.003, 10.18, -13.8], [1.122, 3.573, -13.727], [-1.875, 6.334, -13.544], [-7.062, 7.316, -13.505], [-8.127, 12.341, -13.523], [-4.965, 9.234, -13.431], [0.644, 6.03, -12.645], [-8.305, 15.114, -12.629], [-5.565, 11.82, -12.464], [-2.433, 8.778, -12.458], [-7.586, 9.866, -12.169], [-4.277, 6.696, -12.079], [-10.456, 13.423, -12.091], [-1.478, 3.88, -11.896], [-9.526, 11.298, -11.766], [-6.003, 8.212, -11.525], [0.82, 3.622, -11.361], [-0.291, 8.013, -11.0], [-2.112, 5.995, -10.292], [-2.119, 2.15, -9.883], [-5.891, 13.564, -9.837], [-6.052, 10.374, -9.812], [-5.87, 6.026, -9.787], [-10.106, 13.99, -9.578], [-0.152, 6.041, -8.376], [-3.967, 10.052, -8.353], [-7.96, 14.02, -8.297], [-3.856, 6.046, -8.285], [-7.998, 10.033, -8.203], [-0.162, 1.951, -8.213], [-0.004, 8.02, -7.03], [-0.069, 4.049, -7.019], [-3.963, 8.046, -7.01], [-7.952, 8.01, -6.972], [-8.039, 12.035, -6.947], [-8.07, 16.011, -6.942], [-5.991, 12.034, -5.704], [-10.054, 12.038, -5.684], [-1.981, 8.04, -5.695], [-5.961, 8.02, -5.691], [1.944, 3.996, -5.703], [-2.038, 4.01, -5.692], [-6.018, 10.03, -4.14], [-6.018, 14.041, -4.14], [-2.006, 6.018, -4.14], [-2.006, 10.03, -4.14], [-10.03, 14.041, -4.14], [2.006, 6.018, -4.14], [-4.012, 10.03, -2.588], [-8.024, 10.03, -2.588], [0.0, 6.018, -2.588], [-4.012, 6.018, -2.588], [-8.024, 14.041, -2.588], [0.0, 2.006, -2.588], [-4.012, 12.035, -1.294], [-8.024, 12.035, -1.294], [0.0, 8.024, -1.294], [-4.012, 8.024, -1.294], [0.0, 0.0, -1.294], [0.0, 4.012, -1.294], [-6.018, 12.035, 0.0], [-10.03, 12.035, 0.0], [-2.006, 8.024, 0.0], [-6.018, 8.024, 0.0], [2.006, 4.012, 0.0], [-2.006, 4.012, 0.0], [-6.018, 10.03, 1.552], [-6.018, 14.041, 1.552], [-2.006, 6.018, 1.552], [-2.006, 10.03, 1.552], [-10.03, 14.041, 1.552], [2.006, 6.018, 1.552], [-4.012, 10.03, 3.104], [-8.024, 10.03, 3.104], [0.0, 6.018, 3.104], [-4.012, 6.018, 3.104], [-8.024, 14.041, 3.104], [0.0, 2.006, 3.104], [-4.012, 12.035, 4.398], [-8.024, 12.035, 4.398], [0.0, 8.024, 4.398], [-4.012, 8.024, 4.398], [0.0, 0.0, 4.398], [0.0, 4.012, 4.398], [-6.02, 12.035, 5.679], [-10.027, 12.033, 5.689], [-2.002, 8.009, 5.689], [-6.02, 8.008, 5.69], [2.002, 4.026, 5.692], [-2.009, 4.008, 5.695], [-10.031, 14.049, 7.227], [-6.008, 10.028, 7.216], [-6.043, 14.032, 7.234], [-2.016, 10.007, 7.242], [-1.976, 6.009, 7.255], [1.957, 6.024, 7.268], [-0.01, 2.013, 8.75], [-4.005, 6.012, 8.762], [-8.023, 10.001, 8.746], [-8.037, 14.055, 8.796], [-4.029, 9.993, 8.79], [-0.02, 6.011, 8.876], [-8.09, 12.0, 10.016], [-7.962, 8.011, 10.044], [-0.014, 0.052, 10.075], [-4.053, 7.974, 10.091], [0.006, 3.941, 10.135], [-4.021, 4.067, 10.124], [-6.024, 12.005, 11.223], [2.029, 4.014, 11.409], [-2.064, 8.103, 11.374], [-2.017, 3.945, 11.417], [-10.048, 12.119, 11.369], [-6.027, 7.856, 11.452], [-6.475, 13.987, 12.68], [-5.594, 10.031, 12.7], [-1.553, 6.046, 12.764], [1.365, 5.993, 13.001], [-9.787, 14.134, 13.112], [-2.313, 9.837, 13.271], [-0.259, 2.224, 14.805], [-3.511, 5.346, 14.775], [-6.709, 8.492, 14.964], [-7.707, 13.637, 14.981], [-9.585, 11.488, 15.025], [-4.453, 10.362, 15.054], [1.73, 4.344, 15.224], [-1.47, 7.432, 15.168], [-5.77, 6.137, 16.119], [-2.63, 3.095, 16.213], [-6.711, 11.362, 16.261], [-0.65, 5.106, 16.249], [-3.801, 8.087, 16.419], [-8.793, 9.252, 16.457], [-11.729, 12.187, 16.602], [-9.738, 14.186, 16.633], [-2.899, 5.836, 17.557], [-6.014, 9.06, 17.61], [-0.006, 2.934, 17.688], [-8.92, 11.906, 17.748], [-0.86, 7.988, 17.867], [-3.872, 11.016, 17.931], [2.106, 5.016, 18.024], [-6.9, 14.032, 18.097], [-0.398, 5.5, 19.061], [-3.37, 8.509, 19.082], [-6.372, 11.53, 19.121], [-9.357, 14.581, 19.271], [-2.416, 3.481, 19.224], [-5.392, 6.494, 19.098], [-8.384, 9.505, 19.306], [-11.371, 12.567, 19.371], [0.117, 3.039, 20.421], [-2.896, 6.016, 20.318], [-5.856, 8.991, 20.356], [-8.867, 12.033, 20.466], [2.054, 4.949, 20.782], [-0.957, 7.926, 20.667], [-3.955, 10.932, 20.714], [-6.952, 13.964, 20.844], [-2.69, 3.242, 21.965], [-5.658, 6.214, 21.891], [-8.653, 9.199, 22.008], [-11.716, 12.245, 22.041], [-0.678, 5.249, 21.961], [-3.642, 8.235, 21.989], [-6.66, 11.2, 21.99], [-9.71, 14.243, 22.076], [-0.393, 2.536, 23.214], [-3.37, 5.546, 23.18], [-6.34, 8.495, 23.193], [-9.394, 11.503, 23.221], [1.54, 4.447, 23.586], [-1.446, 7.466, 23.552], [-4.435, 10.437, 23.564], [-7.472, 13.427, 23.599], [1.059, 6.983, 24.707], [-1.909, 9.977, 24.653], [-4.937, 12.938, 24.721], [-7.976, 15.961, 24.722], [-0.953, 4.98, 24.829], [-3.918, 7.972, 24.883], [-6.934, 10.924, 24.838], [-9.987, 13.962, 24.892], [-0.477, 2.444, 25.957], [-3.459, 5.461, 25.96], [-6.448, 8.422, 25.97], [-9.47, 11.427, 25.958], [1.624, 4.538, 26.345], [-1.38, 7.565, 26.325], [-4.328, 10.496, 26.337], [-7.384, 13.521, 26.347], [-0.675, 5.285, 27.53], [-3.656, 8.224, 27.644], [-6.626, 11.216, 27.521], [-9.664, 14.282, 27.575], [-2.685, 3.277, 27.61], [-5.646, 6.212, 27.584], [-8.666, 9.221, 27.589], [-11.681, 12.287, 27.544]]}}, {"contact_face": "(010)", "contact_strains_percent": [6.4, -5.5], "area_angstrom2": 96.6, "formula": "Al24In70P54Pd63", "electron_barrier_eV": 1.23, "hole_barrier_eV": 1.0, "interface_energy_J_per_m2": 0.73, "rough_electron_barriers_at_the_semiconductors_upper_and_lower_faces_from_the_field_in_its_middle_eV": [1.32, 1.14], "k_mesh": [4, 2, 1], "largest_force_eV_per_angstrom": 0.033, "relaxation_settled": true, "thickest_mixed_layer_angstrom": 0.0, "contact_atoms": 103, "contact_atoms_over_3.6_angstrom_from_the_semiconductors": 76, "structure_from_the_learned_potential": {"lattice_angstrom": [[8.024, 0.0, 0.0], [0.0, 12.035, 0.0], [4.001, 3.641, 44.358]], "species": ["Pd", "Pd", "Pd", "Pd", "In", "In", "In", "In", "Pd", "Pd", "Pd", "Pd", "Pd", "Pd", "Pd", "Pd", "In", "In", "In", "In", "Pd", "Pd", "Pd", "P", "P", "P", "P", "P", "P", "In", "In", "In", "In", "In", "In", "P", "P", "P", "P", "P", "P", "Al", "Al", "Al", "Al", "Al", "Al", "P", "P", "P", "P", "P", "P", "In", "In", "In", "In", "In", "In", "P", "P", "P", "P", "P", "P", "Al", "Al", "Al", "Al", "Al", "Al", "P", "P", "P", "P", "P", "P", "In", "In", "In", "In", "In", "In", "P", "P", "P", "P", "P", "P", "Al", "Al", "Al", "Al", "Al", "Al", "P", "P", "P", "P", "P", "P", "In", "In", "In", "In", "In", "In", "P", "P", "P", "P", "P", "P", "Al", "Al", "Al", "Al", "Al", "Al", "P", "P", "P", "P", "P", "P", "In", "In", "In", "In", "In", "In", "In", "In", "In", "In", "Pd", "Pd", "Pd", "Pd", "In", "In", "Pd", "Pd", "Pd", "Pd", "In", "In", "Pd", "Pd", "Pd", "Pd", "In", "In", "In", "In", "Pd", "Pd", "Pd", "Pd", "Pd", "Pd", "Pd", "Pd", "In", "In", "In", "In", "Pd", "Pd", "Pd", "Pd", "In", "In", "In", "In", "Pd", "Pd", "Pd", "Pd", "Pd", "Pd", "Pd", "Pd", "In", "In", "In", "In", "Pd", "Pd", "Pd", "Pd", "Pd", "Pd", "Pd", "Pd", "In", "In", "In", "In", "Pd", "Pd", "Pd", "Pd", "Pd", "Pd", "Pd", "Pd", "In", "In", "In", "In"], "cartesian_positions_angstrom": [[8.027, 10.697, -15.61], [8.028, 4.747, -15.549], [4.016, 10.696, -15.563], [4.016, 4.719, -15.507], [4.016, 7.906, -15.33], [8.027, 7.916, -15.327], [8.028, 1.907, -15.134], [4.017, 1.957, -14.99], [2.013, 6.384, -14.123], [6.017, 6.384, -14.123], [5.986, 0.284, -14.063], [2.044, 0.286, -14.062], [2.034, 9.286, -13.94], [5.995, 9.286, -13.939], [6.085, 3.357, -13.81], [1.947, 3.356, -13.808], [8.026, 10.734, -12.877], [4.014, 10.872, -12.811], [4.013, 4.983, -12.769], [8.025, 5.049, -12.762], [8.025, 7.849, -12.582], [4.013, 7.823, -12.578], [8.024, 1.432, -12.389], [6.063, 0.048, -11.519], [1.963, 0.045, -11.52], [6.017, 8.047, -11.471], [2.013, 8.046, -11.47], [6.026, 3.983, -11.429], [2.001, 3.982, -11.428], [6.021, 6.054, -9.859], [2.005, 6.054, -9.859], [6.052, 10.052, -9.868], [1.978, 10.05, -9.866], [2.003, 1.993, -9.844], [6.024, 1.994, -9.845], [4.015, 10.054, -8.32], [0.001, 6.018, -8.286], [4.013, 6.022, -8.29], [4.014, 2.007, -8.285], [0.002, 2.005, -8.273], [8.026, 10.034, -8.268], [4.015, 8.041, -7.011], [4.015, 12.035, -6.994], [8.027, 8.021, -6.988], [4.015, 4.022, -6.994], [0.003, 4.018, -6.989], [0.003, 12.038, -6.979], [6.018, -0.001, -5.693], [6.02, 4.012, -5.696], [6.016, 8.025, -5.702], [2.013, -0.001, -5.693], [2.01, 4.012, -5.696], [2.015, 8.025, -5.702], [6.018, 10.03, -4.14], [6.018, 2.006, -4.14], [6.018, 6.018, -4.14], [2.006, 10.03, -4.14], [2.006, 2.006, -4.14], [2.006, 6.018, -4.14], [0.0, 10.03, -2.588], [0.0, 2.006, -2.588], [0.0, 6.018, -2.588], [4.012, 10.03, -2.588], [4.012, 2.006, -2.588], [4.012, 6.018, -2.588], [0.0, 0.0, -1.294], [0.0, 4.012, -1.294], [0.0, 8.024, -1.294], [4.012, 12.035, -1.294], [4.012, 4.012, -1.294], [4.012, 8.024, -1.294], [6.018, 0.0, 0.0], [6.018, 4.012, 0.0], [6.018, 8.024, 0.0], [2.006, 0.0, 0.0], [2.006, 4.012, 0.0], [2.006, 8.024, 0.0], [6.018, 10.03, 1.552], [6.018, 2.006, 1.552], [6.018, 6.018, 1.552], [2.006, 10.03, 1.552], [2.006, 2.006, 1.552], [2.006, 6.018, 1.552], [0.0, 10.03, 3.104], [0.0, 2.006, 3.104], [0.0, 6.018, 3.104], [4.012, 10.03, 3.104], [4.012, 2.006, 3.104], [4.012, 6.018, 3.104], [0.0, 0.0, 4.398], [0.0, 4.012, 4.398], [0.0, 8.024, 4.398], [4.012, 12.035, 4.398], [4.012, 4.012, 4.398], [4.012, 8.024, 4.398], [6.018, -0.021, 5.704], [6.018, 4.025, 5.697], [6.018, 8.015, 5.676], [2.006, -0.021, 5.704], [2.006, 4.025, 5.697], [2.006, 8.015, 5.676], [2.003, 2.008, 7.233], [6.015, 2.008, 7.233], [6.014, 6.039, 7.262], [2.003, 9.992, 7.262], [6.015, 9.992, 7.262], [2.002, 6.038, 7.263], [8.021, 2.011, 8.785], [4.009, 2.011, 8.785], [4.01, 9.948, 8.817], [8.021, 9.948, 8.817], [4.009, 6.068, 8.821], [8.02, 6.068, 8.821], [8.023, 11.994, 10.018], [4.012, 11.995, 10.018], [8.022, 4.044, 10.055], [4.01, 4.043, 10.055], [4.008, 8.007, 10.254], [8.021, 8.007, 10.254], [6.018, 11.964, 11.273], [2.006, 11.964, 11.273], [6.016, 4.089, 11.336], [2.004, 4.089, 11.336], [2.003, 7.993, 11.598], [6.014, 7.993, 11.597], [6.016, 2.004, 12.721], [2.004, 2.004, 12.721], [6.013, 10.153, 13.09], [2.001, 10.153, 13.09], [2.004, 5.87, 13.2], [6.016, 5.87, 13.2], [4.008, 1.354, 14.681], [8.019, 1.354, 14.681], [4.007, 7.887, 14.73], [8.019, 7.887, 14.731], [4.008, 10.622, 14.915], [8.019, 10.622, 14.915], [4.008, 5.194, 14.987], [8.02, 5.194, 14.987], [6.015, 3.576, 16.02], [2.003, 3.576, 16.02], [2.002, 6.738, 16.246], [6.014, 6.738, 16.246], [2.001, 0.416, 16.258], [6.012, 0.415, 16.258], [2.001, 9.622, 16.426], [6.013, 9.622, 16.426], [8.02, 2.33, 17.373], [4.008, 2.33, 17.373], [8.018, 8.318, 17.626], [4.006, 8.318, 17.626], [8.02, 5.523, 17.832], [4.008, 5.523, 17.832], [8.019, 11.574, 17.926], [4.007, 11.574, 17.926], [6.012, 3.948, 18.869], [6.012, 10.014, 19.097], [2.001, 3.947, 18.869], [2.0, 10.014, 19.097], [6.012, 0.999, 19.159], [6.012, 6.958, 19.188], [1.999, 0.999, 19.159], [2.0, 6.958, 19.188], [8.018, 2.569, 20.226], [8.018, 8.53, 20.356], [4.006, 2.568, 20.226], [4.006, 8.53, 20.356], [8.018, 5.33, 20.607], [8.018, 11.347, 20.681], [4.006, 5.328, 20.606], [4.006, 11.348, 20.681], [6.012, 0.641, 21.886], [6.01, 6.599, 21.925], [1.999, 0.641, 21.886], [2.001, 6.599, 21.925], [6.01, 3.62, 21.862], [6.01, 9.619, 21.947], [2.001, 3.62, 21.862], [2.001, 9.619, 21.947], [8.016, 1.925, 23.148], [8.017, 7.891, 23.2], [4.005, 1.924, 23.148], [4.005, 7.893, 23.205], [8.017, 4.691, 23.499], [8.017, 10.702, 23.504], [4.006, 4.69, 23.507], [4.005, 10.705, 23.509], [6.005, 6.254, 24.677], [6.009, 0.246, 24.602], [2.003, 6.254, 24.677], [1.998, 0.246, 24.602], [6.009, 3.264, 24.818], [6.008, 9.246, 24.818], [2.0, 3.264, 24.818], [2.001, 9.246, 24.818], [8.017, 1.698, 25.908], [8.017, 7.671, 25.974], [4.005, 1.696, 25.909], [4.005, 7.662, 25.991], [8.017, 4.91, 26.265], [8.017, 10.926, 26.242], [4.006, 4.902, 26.3], [4.005, 10.926, 26.256], [6.018, 0.627, 27.484], [6.036, 6.604, 27.657], [1.993, 0.627, 27.484], [1.977, 6.604, 27.657], [6.031, 3.648, 27.565], [6.02, 9.61, 27.514], [1.98, 3.648, 27.564], [1.99, 9.61, 27.514]]}, "structure_relaxed_in_r2scan": {"lattice_angstrom": [[8.024, 0.0, 0.0], [0.0, 12.035, 0.0], [4.003, 3.622, 44.341]], "species": ["Pd", "Pd", "Pd", "Pd", "In", "In", "In", "In", "Pd", "Pd", "Pd", "Pd", "Pd", "Pd", "Pd", "Pd", "In", "In", "In", "In", "Pd", "Pd", "Pd", "P", "P", "P", "P", "P", "P", "In", "In", "In", "In", "In", "In", "P", "P", "P", "P", "P", "P", "Al", "Al", "Al", "Al", "Al", "Al", "P", "P", "P", "P", "P", "P", "In", "In", "In", "In", "In", "In", "P", "P", "P", "P", "P", "P", "Al", "Al", "Al", "Al", "Al", "Al", "P", "P", "P", "P", "P", "P", "In", "In", "In", "In", "In", "In", "P", "P", "P", "P", "P", "P", "Al", "Al", "Al", "Al", "Al", "Al", "P", "P", "P", "P", "P", "P", "In", "In", "In", "In", "In", "In", "P", "P", "P", "P", "P", "P", "Al", "Al", "Al", "Al", "Al", "Al", "P", "P", "P", "P", "P", "P", "In", "In", "In", "In", "In", "In", "In", "In", "In", "In", "Pd", "Pd", "Pd", "Pd", "In", "In", "Pd", "Pd", "Pd", "Pd", "In", "In", "Pd", "Pd", "Pd", "Pd", "In", "In", "In", "In", "Pd", "Pd", "Pd", "Pd", "Pd", "Pd", "Pd", "Pd", "In", "In", "In", "In", "Pd", "Pd", "Pd", "Pd", "In", "In", "In", "In", "Pd", "Pd", "Pd", "Pd", "Pd", "Pd", "Pd", "Pd", "In", "In", "In", "In", "Pd", "Pd", "Pd", "Pd", "Pd", "Pd", "Pd", "Pd", "In", "In", "In", "In", "Pd", "Pd", "Pd", "Pd", "Pd", "Pd", "Pd", "Pd", "In", "In", "In", "In"], "cartesian_positions_angstrom": [[8.027, 10.664, -15.624], [8.027, 4.767, -15.581], [4.015, 10.686, -15.553], [4.015, 4.728, -15.517], [4.015, 7.891, -15.343], [8.026, 7.893, -15.346], [8.027, 1.9, -15.118], [4.015, 1.957, -14.946], [2.015, 6.358, -14.161], [6.014, 6.358, -14.161], [5.984, 0.259, -14.078], [2.046, 0.26, -14.078], [2.032, 9.292, -13.98], [5.997, 9.291, -13.979], [6.098, 3.376, -13.844], [1.932, 3.375, -13.844], [8.026, 10.714, -12.852], [4.014, 10.877, -12.769], [4.014, 4.976, -12.752], [8.026, 5.048, -12.743], [8.026, 7.846, -12.612], [4.014, 7.815, -12.598], [8.026, 1.393, -12.402], [6.067, 0.062, -11.527], [1.961, 0.061, -11.527], [6.018, 8.066, -11.456], [2.01, 8.065, -11.455], [6.024, 3.979, -11.431], [2.003, 3.979, -11.43], [6.014, 6.046, -9.86], [2.013, 6.045, -9.86], [6.049, 10.082, -9.87], [1.979, 10.081, -9.87], [2.013, 1.994, -9.843], [6.013, 1.995, -9.843], [4.014, 10.055, -8.33], [0.001, 6.021, -8.303], [4.013, 6.028, -8.295], [4.013, 2.007, -8.281], [0.001, 2.001, -8.286], [8.025, 10.039, -8.283], [4.013, 8.044, -7.011], [4.013, 12.035, -6.99], [8.025, 8.022, -6.993], [4.013, 4.022, -6.992], [0.001, 4.016, -6.995], [0.001, 12.041, -6.978], [6.016, 0.0, -5.691], [6.019, 4.012, -5.696], [6.014, 8.027, -5.7], [2.009, 0.0, -5.691], [2.006, 4.012, -5.696], [2.011, 8.027, -5.7], [6.018, 10.03, -4.14], [6.018, 2.006, -4.14], [6.018, 6.018, -4.14], [2.006, 10.03, -4.14], [2.006, 2.006, -4.14], [2.006, 6.018, -4.14], [0.0, 10.03, -2.588], [0.0, 2.006, -2.588], [0.0, 6.018, -2.588], [4.012, 10.03, -2.588], [4.012, 2.006, -2.588], [4.012, 6.018, -2.588], [0.0, 0.0, -1.294], [0.0, 4.012, -1.294], [0.0, 8.024, -1.294], [4.012, 12.035, -1.294], [4.012, 4.012, -1.294], [4.012, 8.024, -1.294], [6.018, 0.0, 0.0], [6.018, 4.012, 0.0], [6.018, 8.024, 0.0], [2.006, 0.0, 0.0], [2.006, 4.012, 0.0], [2.006, 8.024, 0.0], [6.018, 10.03, 1.552], [6.018, 2.006, 1.552], [6.018, 6.018, 1.552], [2.006, 10.03, 1.552], [2.006, 2.006, 1.552], [2.006, 6.018, 1.552], [0.0, 10.03, 3.104], [0.0, 2.006, 3.104], [0.0, 6.018, 3.104], [4.012, 10.03, 3.104], [4.012, 2.006, 3.104], [4.012, 6.018, 3.104], [0.0, 0.0, 4.398], [0.0, 4.012, 4.398], [0.0, 8.024, 4.398], [4.012, 12.035, 4.398], [4.012, 4.012, 4.398], [4.012, 8.024, 4.398], [6.017, -0.016, 5.711], [6.017, 4.027, 5.701], [6.017, 8.019, 5.681], [2.006, -0.016, 5.711], [2.006, 4.027, 5.701], [2.006, 8.019, 5.681], [2.004, 2.012, 7.237], [6.016, 2.012, 7.237], [6.016, 6.039, 7.261], [2.004, 9.994, 7.263], [6.016, 9.994, 7.263], [2.004, 6.039, 7.261], [8.022, 2.019, 8.793], [4.01, 2.019, 8.793], [4.01, 9.953, 8.814], [8.022, 9.952, 8.814], [4.01, 6.065, 8.812], [8.022, 6.065, 8.812], [8.022, 11.997, 10.02], [4.01, 11.997, 10.02], [8.022, 4.053, 10.066], [4.01, 4.054, 10.067], [4.01, 8.002, 10.242], [8.021, 8.002, 10.242], [6.016, 11.972, 11.283], [2.004, 11.972, 11.283], [6.016, 4.112, 11.362], [2.004, 4.112, 11.362], [2.003, 7.987, 11.596], [6.015, 7.987, 11.597], [6.016, 2.015, 12.715], [2.003, 2.015, 12.715], [6.013, 10.148, 13.079], [2.004, 10.148, 13.079], [2.004, 5.892, 13.221], [6.013, 5.892, 13.221], [4.009, 1.348, 14.676], [8.02, 1.352, 14.68], [4.008, 7.885, 14.717], [8.02, 7.885, 14.716], [4.008, 10.605, 14.912], [8.02, 10.606, 14.912], [4.008, 5.184, 15.009], [8.02, 5.183, 15.01], [6.014, 3.55, 16.042], [2.002, 3.549, 16.042], [2.002, 6.774, 16.289], [6.014, 6.774, 16.289], [2.003, 0.396, 16.276], [6.012, 0.396, 16.276], [2.001, 9.604, 16.419], [6.015, 9.604, 16.419], [8.02, 2.331, 17.394], [4.008, 2.33, 17.392], [8.019, 8.331, 17.661], [4.008, 8.332, 17.657], [8.02, 5.527, 17.819], [4.008, 5.524, 17.818], [8.02, 11.594, 17.923], [4.008, 11.592, 17.924], [6.014, 3.971, 18.9], [6.015, 10.017, 19.085], [2.001, 3.971, 18.9], [2.0, 10.017, 19.085], [6.014, 1.0, 19.194], [6.012, 6.939, 19.197], [2.001, 1.001, 19.194], [2.003, 6.939, 19.197], [8.019, 2.569, 20.236], [8.019, 8.523, 20.362], [4.007, 2.569, 20.23], [4.007, 8.525, 20.355], [8.019, 5.318, 20.612], [8.019, 11.331, 20.687], [4.007, 5.316, 20.613], [4.007, 11.331, 20.687], [6.012, 0.64, 21.891], [6.01, 6.593, 21.918], [2.002, 0.64, 21.891], [2.003, 6.593, 21.918], [6.01, 3.624, 21.886], [6.007, 9.598, 21.942], [2.004, 3.624, 21.886], [2.006, 9.597, 21.942], [8.018, 1.934, 23.15], [8.018, 7.887, 23.192], [4.007, 1.937, 23.146], [4.007, 7.885, 23.197], [8.018, 4.7, 23.491], [8.018, 10.71, 23.481], [4.007, 4.702, 23.513], [4.007, 10.714, 23.491], [6.012, 6.266, 24.668], [6.015, 0.272, 24.598], [2.001, 6.266, 24.668], [1.998, 0.272, 24.598], [6.01, 3.291, 24.836], [6.011, 9.258, 24.8], [2.003, 3.291, 24.836], [2.001, 9.258, 24.8], [8.018, 1.707, 25.91], [8.018, 7.672, 25.964], [4.006, 1.699, 25.905], [4.006, 7.662, 25.975], [8.018, 4.902, 26.261], [8.018, 10.921, 26.205], [4.006, 4.901, 26.315], [4.006, 10.92, 26.228], [6.024, 0.601, 27.467], [6.042, 6.587, 27.638], [1.989, 0.601, 27.467], [1.971, 6.587, 27.638], [6.032, 3.639, 27.575], [6.028, 9.602, 27.469], [1.98, 3.639, 27.575], [1.985, 9.602, 27.47]]}}], "notes_on_the_results": {"notes": ["the search could add or remove atoms at the chemical potentials given, as if from a reservoir, and the interface energy includes what that gained; had the two crystals been their only source, with pure elements left over or the alloy's proportions shifted, the same cells would give 0.92 J/m², or less if those elements reacted in turn", "along (001) this ordered alloy is a stack of pure planes, and the search tried only three of each face's four endings, so which parent compound's layer meets the contact, and a surplus of up to a plane, may come from that limit or from only a slight preference"]}, "run_times": ["structure search with the learned potential PET-MAD, 2 runs (210 to 211 atoms): 1,033 to 1,351 s each on 16 vCPUs (AMD EPYC).", "r²SCAN relaxation in our DFT code, 2 runs (210 to 211 atoms): 154 to 190 s each on 60 vCPUs (AMD EPYC, Intel Xeon).", "r²SCAN single point in our DFT code (210 atoms): 963 s on 60 vCPUs (Intel Xeon).", "r²SCAN single point in our DFT code (211 atoms): 213 s on 60 vCPUs (Intel Xeon)."]}